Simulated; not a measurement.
{"formula": "YMg2Pt9", "space_group": "R-3m", "property": "relaxed structure and formation energy", "method": {"name": "r²SCAN", "program": "our DFT code", "known_error": "On alloys and other crystals with few anions or none in our tests, it missed measured formation enthalpies by 0.05 eV per atom and volumes by 1.5% on average. Its competing phases and elements may have used any of our builds. Put on one zero, their energies agreed within 0.13 meV per atom in nine of ten, but about one magnetic run in fifty ended in another state."}, "notes": ["A learned potential took the relaxation's first steps, and DFT finished it. No distortion of lower symmetry was looked for, except any that an order of spins or orbitals brings, so the crystal may be unstable against one.", "The values with spin–orbit coupling rest on a further run, with no atom moved. All the others leave it out. In our tests on six compounds, our DFT code and VASP differed by 0.01 eV per atom on average in the coupling's effect on the formation energy.", "The hull is built from a list of measured and predicted phases of these elements, in the same method. Most of those were relaxed by a learned potential and then loosely by DFT, which in a few left the potential's cell as it was.", "In our tests the cohesive energies of 22 transition metals missed by 0.4 eV per atom on average, and a compound carries its elements' errors in proportion.", "The states at the Fermi level are averaged over about 0.1 eV.", "A label such as Pt1 counts that element's sites, in the structure's order.", "The formation energy is relative to hcp Y (ferromagnetic in r²SCAN, unlike the real metal; the moments lower that metal by about 40 meV per Y atom), hcp Mg and fcc Pt."], "values": {"formation_energy_eV_per_atom": -0.667, "energy_above_hull_meV_per_atom": 102, "cohesive_energy_eV_per_atom": 5.56, "band_gap_eV": 0.0, "states_at_fermi_level_per_eV_per_atom": 0.68, "unenhanced_sommerfeld_coefficient_mJ_per_K2_per_mol_of_atoms": 1.6, "density_g_per_cm3": 14.92, "volume_Å3_per_atom": 17.56, "magnetic_order": "none", "formation_energy_with_spin_orbit_eV_per_atom": -0.649, "band_gap_with_spin_orbit_eV": 0.0, "states_at_fermi_level_with_spin_orbit_per_eV_per_atom": 0.67, "dimensions_of_bonding": 3, "is_polar": false, "nearest_neighbours_Å": {"Pt–Pt": 2.6, "Mg–Pt": 3.04, "Y–Pt": 3.05}, "neighbours": {"Y": "18 Pt (6 at 3.05 and 12 at 3.48 Å) and 2 Mg at 3.78 Å", "Mg": "12 Pt (6 at 3.04, 3 at 3.08 and 3 at 3.10 Å), 3 Mg at 3.27 Å and 1 Y at 3.78 Å", "Pt1": "6 Pt at 2.61 Å and 6 Mg at 3.10 Å [icosahedron]", "Pt2": "9 Pt (3 at 2.72, 3 at 2.74 and 3 at 3.05 Å) and 3 Y at 3.05 Å", "Pt3": "7 Pt at 2.60 to 2.74 Å, 3 Mg (2 at 3.04 and 1 at 3.08 Å) and 2 Y at 3.48 Å [icosahedron]"}, "lowest_mixture_of_other_formulas": [{"formula": "MgPt3", "space_group": "Pm-3m", "share_of_atoms": 0.667, "formation_energy_eV_per_atom": -0.625, "structure_is_from": "the Materials Project"}, {"formula": "YPt3", "space_group": "Pm-3m", "share_of_atoms": 0.333, "formation_energy_eV_per_atom": -1.057, "structure_is_from": "the Materials Project"}], "energy_above_that_mixture_meV_per_atom": 102}, "structure": {"cell": {"a": 5.281, "c": 26.176}, "sites": [["Y", "3a", 0, 0, 0], ["Mg", "6c", 0, 0, 0.1443], ["Pt", "3b", 0, 0, 0.5], ["Pt", "6c", 0, 0, 0.3333], ["Pt", "18h", 0.1644, 0.8356, 0.2469]], "relaxed_in": "r²SCAN", "before_relaxation": {"source": "a guess, made by putting other elements into a known structure and scaling its cell", "space_group": "R-3m", "cell": {"a": 5.272, "c": 25.703}, "sites": [["Y", "3a", 0, 0, 0], ["Mg", "6c", 0, 0, 0.1438], ["Pt", "3b", 0, 0, 0.5], ["Pt", "6c", 0, 0, 0.3336], ["Pt", "18h", 0.1656, 0.8344, 0.2491]]}}, "notes_on_the_results": {"notes": ["Another structure of this formula, one from Alexandria in space group P4/mmm, lies 91 meV per atom below the crystal. That structure has a formation energy of −0.758 eV per atom and 15.9 Å³ per atom, and is listed with 12 atoms in its primitive cell. On its own mesh of k-points, that structure's gap is zero in r²SCAN.", "No lower state came from starting with parallel spins."]}, "run_times": {"relaxation_and_ground_state": ["The learned potential PET-MAD, first guess at the structure, which DFT may not use (12 atoms): 12 s on 4 vCPUs (AMD EPYC).", "Our DFT code, r²SCAN single point, 5 runs (12 atoms): from 12 s (196 k-points, light settings) to 27 s (500 k-points) on 4 vCPUs (Intel Xeon), summing to 95 s.", "Our DFT code, r²SCAN relaxation, 2 runs (12 atoms): 9 s (196 k-points, 5 steps) and 14 s (500 k-points, 4 steps) on 16 vCPUs (Intel Xeon).", "Our DFT code, r²SCAN single point with band energies (12 atoms, 256 k-points, bands at 150 k-points): 9 s on 16 vCPUs (AMD EPYC).", "Our DFT code, r²SCAN single point with density of states (12 atoms, 108 k-points, 864-point k-mesh for the density of states): 9 s on 16 vCPUs (Intel Xeon).", "Our DFT code, r²SCAN+SOC single point with density of states (12 atoms, 108 k-points, 864-point k-mesh for the density of states): 52 s on 16 vCPUs (Intel Xeon).", "Together these used 32 vCPU-minutes."]}}